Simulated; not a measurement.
{"formula": "CuPSe", "space_group": "Pnma", "property": "surface energy and work function", "of": {"face": "(1 0 0)", "termination": "Se, with Cu at 0.10 Å beneath it as cut"}, "method": {"name": "r²SCAN on a slab", "program": "dft", "known_error": "In our r²SCAN tests, work functions were 0.2 eV too low on average and up to 0.7 (37 faces of 16 crystals), and five elements' mean surface energies within 21% of measurement; compounds' are untested."}, "notes": ["The surface stress is rough: in our test on one face of a metal, it went from 0.8 to 1.9 N/m with the mesh and the thickness.", "The cut breaks 9.9 Cu–Se (2.40 Å) bonds per nm², for the two new faces together.", "The slab is bare and stoichiometric. A learned potential (PET-OMat) chose its cut and starting positions, from which r²SCAN relaxed it. A reconstruction may have been missed, and no other thickness was tried.", "The remaining notes are on the crystal's structure and ground state.", "r²SCAN puts Cu's and Ag's filled d levels too high, so such a compound's gap is typically 0.6 to 1.1 eV too narrow, and can close."], "caution": "Some of these results are doubtful; see the notes after them.", "values": {"surface_energy_J_per_m2": 0.38, "work_function_eV": 4.56, "tensile_surface_stress_averaged_over_directions_N_per_m": 0.3, "outer_atoms_move_out_from_slab_middle_A": {"Se": 0.1}}, "structure": {"cell": {"a": 11.521, "b": 3.723, "c": 5.409}, "sites": [["Cu", "4c", 0.1551, 0.25, 0.1083], ["P", "4c", 0.0109, 0.25, 0.3727], ["Se", "4c", 0.336, 0.25, 0.3279]], "relaxed_in": "r²SCAN", "starting_structure": "a guess, made by putting other elements into another crystal's structure, and relaxing or resizing it with learned potentials", "slab": {"atoms": 12, "thickness_A": 11.5, "surface_cell": {"a": 3.72, "b": 5.41, "gamma": 90.0}}}, "ground_state": {"method": "r²SCAN", "program": "dft", "energy_above_hull_meV_per_atom": 6, "magnetic_order": "none"}, "notes_on_the_results": {"notes": ["The atoms of so soft a crystal can stay where the learned potential left them, with forces under the limit, so the outer atoms' moves are unsure."]}, "run_times": {"this_property": ["The learned potential PET-OMat, first guess at the structure, which DFT may not use (12 atoms): 10 s on 4 vCPUs (AMD EPYC).", "The learned potential PET-OMat, screening and relaxations of candidate slabs, 3 runs (at most 112 atoms): from 53 s (1 face) to 5.0 min (13 faces) on 16 vCPUs (AMD EPYC), summing to 6.9 min.", "r²SCAN relaxation in a fixed cell, 3 runs (cell with vacuum): from 19 s (12 atoms, 70 k-points, 6 steps) to 1.8 min (48 atoms, 24 k-points, 7 steps) on 16 vCPUs (AMD EPYC), summing to 3.0 min.", "r²SCAN single point (12 atoms, 150 k-points, cell with vacuum): 58 s on 4 vCPUs (AMD EPYC).", "r²SCAN single point, 5 runs: from 20 s (12 atoms, 900 k-points) to 62 s (48 atoms, 45 k-points, cell with vacuum) on 16 vCPUs (AMD EPYC), summing to 3.0 min.", "Together these used 3.5 vCPU-hours.", "These runs were for 3 cuts of its faces together."]}}